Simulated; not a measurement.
{"formula": "Ti4O3F9", "space_group": "C2", "property": "a calculation that gave no result", "of": {"calculation": "magnetocrystalline anisotropy", "settings": {"functional": "r2SCAN", "self-consistent": false}}, "method": {"name": "magnetocrystalline anisotropy, for the crystal as relaxed in r²SCAN+U (U = 1.4 eV on Ti)", "program": "dft"}, "notes": ["The remaining notes are on the crystal's structure and ground state.", "In our tests on five chlorides and bromides, the gap in r²SCAN with a U was up to 1.5 eV too narrow. We have tested no fluoride, whose gap may be several eV too narrow.", "r²SCAN+U can choose the wrong magnetic order, or give one to a crystal that really has none.", "A U can give moments to a compound with one d electron that really has none, as it does the metal SrVO₃, and VO₂, whose ions really pair."], "caution": "The crystal's structure or ground state is in some doubt; see the notes after the results.", "structure": {"cell": {"a": 9.182, "b": 5.339, "c": 9.423, "beta": 109.46}, "sites": [["Ti", "4c", 0.1097, 0, 0.8804], ["Ti", "4c", 0.1213, 0.4674, 0.3635], ["O", "2a", 0, 0.924, 0], ["O", "4c", 0.0361, 0.2154, 0.2555], ["F", "2b", 0, 0.4487, 0.5], ["F", "4c", 0.0364, 0.7085, 0.7472], ["F", "4c", 0.2868, 0.7823, 0.998], ["F", "4c", 0.2163, 0.794, 0.4926], ["F", "4c", 0.2519, 1.0655, 0.7492]], "relaxed_in": "r²SCAN+U (U = 1.4 eV on Ti)", "starting_structure": "a guess, made by putting other elements into another crystal's structure, and relaxing or resizing it with learned potentials"}, "ground_state": {"method": "r²SCAN+U", "program": "dft", "energy_above_hull_meV_per_atom": 16, "magnetic_order": "ferromagnetic", "kind_of_order_is_decided_in_this_method": false}, "notes_on_the_results": {"notes": ["The anisotropy is not settled, since r²SCAN loses the gap that the crystal has in its ground state; and since the spins' response to spin–orbit coupling could not be solved in second variation. The finest k-mesh has 196 points, with a smearing of 0.1 eV.", "The remaining notes are on the crystal's structure and ground state.", "The crystal's relaxation moved far from the starting structure.", "The magnetic order is undecided, since the lowest states are too close to rank with confidence.", "The gap depends on the order: in r²SCAN+U and on the same k-points, another state, with opposed spins and no net moment, has a gap that is 0.33 eV wider."]}, "run_times": {"this_calculation": ["r²SCAN single point with force-theorem magnetic anisotropy, stopped by an error (16 atoms, 75 k-points, spin-polarised): 57 s on 16 vCPUs (AMD EPYC).", "r²SCAN single point (16 atoms, 75 k-points, spin-polarised): 83 s on 4 vCPUs (AMD EPYC).", "r²SCAN single point (16 atoms, 196 k-points, spin-polarised): 57 s on 16 vCPUs (AMD EPYC).", "pymatgen, Ewald sums of magnetic dipoles: 2 s on 4 vCPUs (AMD EPYC).", "Together these used 36 vCPU-minutes."]}}